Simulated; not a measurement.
{"formula": "SiOF2", "space_group": "Pbcm", "property": "large polarons", "method": {"name": "r²SCAN+rVV10, by Fröhlich's model and Feynman's solution of it, from the band masses, the Born charges and the vibrations at Γ, with the response to a field in r²SCAN", "program": "dft", "known_error": "In our tests on six simple semiconductors and halides, the electrons' coupling lay within 20% of the value that follows from measurements in five (listed by Devreese, arXiv:cond-mat/0004497) and was half of it in CuCl (whose measured phonon we took from memory), and holes, edges of d or f bands and compounds of Pb, Bi or Po weren't tested."}, "notes": ["Masses are in electron masses, at the polar phonons' energy from each band edge, and α is the Fröhlich coupling. The model leaves out short-range forces, which can trap a carrier whatever its α.", "The remaining notes are on the crystal's structure and ground state.", "The gap of a halide in r²SCAN+rVV10 is typically 25 to 35% too narrow, by our tests."], "caution": "Some of these results are doubtful; see the notes after them.", "values": {"electron_frohlich_coupling": 2.03, "electron_polaron_binding_meV": 172, "electron_polaron_mass_m_e": 0.84, "hole_frohlich_coupling": 5.17, "hole_polaron_binding_meV": 457, "hole_polaron_mass_m_e": null, "mean_longitudinal_polar_phonon_meV": 82}, "structure": {"cell": {"a": 7.021, "b": 5.553, "c": 5.321}, "sites": [["Si", "4d", 0.2318, 0.1085, 0.25], ["O", "4c", 0.2895, 0.25, 0], ["F", "4d", 0.0097, 0.0616, 0.25], ["F", "4d", 0.3325, 0.8566, 0.25]], "relaxed_in": "r²SCAN+rVV10", "starting_structure": "a calculated one from the Open Quantum Materials Database"}, "ground_state": {"method": "r²SCAN+rVV10", "program": "dft", "energy_above_hull_meV_per_atom": 11, "magnetic_order": "none"}, "notes_on_the_results": {"notes": ["ε∞ is 1.98 and ε₀ is 3.32, and 1/ε∞ − 1/ε₀, as a mean over directions, is 0.201. The longitudinal polar modes that screen most lie between 49 and 157 meV. One mean stands for them only roughly.", "Electrons, at Γ: the conductivity mass is 0.57, and α uses ⟨√m⟩² = 0.57. Summed over the polar modes, α is 2.03, and with a mean phonon of 82 meV the length √(ħ/2mω) is 9.0 Å. The polaron is bound by 172 meV, and its mass is 0.84.", "Holes, at Γ: the conductivity mass is 2.4, and α uses ⟨√m⟩² = 3.9. Summed over the polar modes, α is 5.17, and with a mean phonon of 82 meV the length √(ħ/2mω) is 3.4 Å. The polaron is bound by 457 meV, and its mass is 87. With the band's anisotropy, the coupling is taken to add to the polaron's mass as α = 8.21 would in a round band. By direction and band, the masses run from about 0.92 to 15 or more, so one mass stands for them only roughly. The polaron's mass counts as no value, since at so strong a coupling it rises steeply with any error in α, and the carrier may trap itself.", "The remaining notes are on the crystal's structure and ground state.", "The crystal lies 11 meV per atom above another structure of this formula, one from our own calculations in space group P2_12_12_1."]}, "run_times": {"this_property": ["r²SCAN+rVV10 finite-difference Γ-point phonons with their ground state (16 atoms, 48 k-points): 34 s on 16 vCPUs (Intel Xeon).", "r²SCAN DFPT permittivity and Born charges with their ground state (16 atoms, 48 k-points, further k-points of its own for the field's response): 15 s on 16 vCPUs (Intel Xeon).", "r²SCAN+rVV10 single point with band energies (16 atoms, 48 k-points, bands at 56 k-points): 13 s on 16 vCPUs (Intel Xeon).", "Together these used 17 vCPU-minutes."]}}